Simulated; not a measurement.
{"formula": "SrCa2ZnSe4", "space_group": "Cmcm", "property": "relaxed structure and formation energy", "method": {"name": "r²SCAN+rVV10", "program": "dft"}, "notes": ["A learned potential took the relaxation's first steps, and DFT finished it. No distortion of lower symmetry was looked for, except any that an order of spins or orbitals brings, so the crystal may be unstable against one.", "The hull is built from a list of measured and predicted phases of these elements, in the same method. Most of those were relaxed by a learned potential and then loosely by DFT, which in a few left the potential's cell as it was.", "A label such as Se1 counts that element's sites, in the structure's order.", "Our list of phases has no other structure of this formula, so none was compared.", "The gap in r²SCAN+rVV10 is typically 20 to 30% too narrow, by our tests."], "values": {"formation_energy_eV_per_atom": -1.905, "energy_above_hull_meV_per_atom": 68, "cohesive_energy_eV_per_atom": 4.26, "band_gap_eV": 2.24, "gap_is_direct": false, "least_direct_gap_eV": 2.45, "density_g_per_cm3": 4.4, "volume_Å3_per_atom": 25.91, "magnetic_order": "none", "dimensions_of_bonding": 3, "is_polar": false, "nearest_neighbours_Å": {"Zn–Se": 2.42, "Ca–Se": 2.85, "Sr–Se": 3.16}, "neighbours": {"Sr": "8 Se (2 at 3.16, 4 at 3.18 and 2 at 3.97 Å) and 3 Zn (2 at 3.75 and 1 at 3.80 Å) [1 more Se at 4.54 Å]", "Ca": "6 Se at 2.85 to 3.02 Å [CaSe₆ octahedron, angles 85 to 93°]", "Zn": "4 Se (2 at 2.42 and 2 at 2.50 Å) [ZnSe₄ tetrahedron, angles 99 to 111°]", "Se1": "4 Ca at 2.85 Å and 2 Sr at 3.97 Å", "Se2": "2 Zn at 2.50 Å (111° apart), 2 Ca at 3.02 Å and 2 Sr at 3.16 Å", "Se3": "1 Zn at 2.42 Å, 3 Ca (1 at 2.91 and 2 at 2.99 Å) and 2 Sr at 3.18 Å"}, "shortest_distances_of_other_pairs_Å": {"Ca–Zn": 3.52, "Ca–Ca": 3.94}, "lowest_mixture_of_other_formulas": [{"formula": "CaSe", "space_group": "Fm-3m", "share_of_atoms": 0.5, "formation_energy_eV_per_atom": -2.337, "structure_is_from": "the Materials Project"}, {"formula": "SrSe", "space_group": "Fm-3m", "share_of_atoms": 0.25, "formation_energy_eV_per_atom": -2.388, "structure_is_from": "the Materials Project"}, {"formula": "ZnSe", "space_group": "F-43m", "share_of_atoms": 0.25, "formation_energy_eV_per_atom": -0.828, "structure_is_from": "the Materials Project"}], "energy_above_that_mixture_meV_per_atom": 68}, "structure": {"cell": {"a": 4.128, "b": 13.874, "c": 14.477}, "sites": [["Sr", "4c", 0, 0.1176, 0.25], ["Ca", "8f", 0, 0.3697, 0.0544], ["Zn", "4c", 0, 0.8434, 0.25], ["Se", "4a", 0, 0, 0], ["Se", "4c", 0, 0.445, 0.25], ["Se", "8f", 0, 0.2695, 0.6224]], "relaxed_in": "r²SCAN+rVV10", "before_relaxation": {"source": "a calculated one from the Alexandria database", "space_group": "Cmcm", "cell": {"a": 4.168, "b": 14.038, "c": 14.684}, "sites": [["Sr", "4c", 0, 0.1197, 0.25], ["Ca", "8f", 0, 0.3705, 0.0546], ["Zn", "4c", 0, 0.8444, 0.25], ["Se", "4a", 0, 0, 0], ["Se", "4c", 0, 0.4464, 0.25], ["Se", "8f", 0, 0.2691, 0.6226]]}}, "notes_on_the_results": {"notes": ["Through its 8 Se, Sr shares faces with 2 Sr, edges with 10 Ca and 3 Zn, and corners with 2 Sr, 4 Ca and 2 Zn. Through its 6 Se, Ca shares edges with 5 Sr, 5 Ca and 2 Zn, and corners with 2 Sr, 3 Ca (Ca–Se–Ca 140 to 180°) and 1 Zn. Through its 4 Se, Zn shares edges with 3 Sr and 4 Ca, and corners with 2 Sr, 2 Ca and 2 Zn (Zn–Se–Zn 111°).", "The formation energy is relative to fcc Sr (ferromagnetic in r²SCAN+rVV10, unlike the real metal; the moments lower that metal by about 8 meV per Sr atom), fcc Ca, hcp Zn and trigonal Se.", "No moments survive from a start with parallel spins.", "The band gap is indirect, from Γ to the zone-boundary point k = (0, 1, 0). The least direct gap lies at Γ. Here k is in the reciprocal axes of the conventional cell."], "on_the_method": {"known_error": "On compounds with a large volume per atom in our tests, it missed measured formation enthalpies by 0.06 eV per atom and volumes by 1.7% on average. Its competing phases and elements may have used any of our builds. Put on one zero, their energies agreed within 0.13 meV per atom in nine of ten, but about one magnetic run in fifty ended in another state."}}, "run_times": {"relaxation_and_ground_state": ["The learned potential PET-MAD, first guess at the structure, which DFT may not use (16 atoms): 23 s on 4 vCPUs (AMD EPYC).", "r²SCAN+rVV10 single point (16 atoms, 24 k-points, spin-polarised): 25 s on 4 vCPUs (AMD EPYC).", "r²SCAN+rVV10 single point (16 atoms, 96 k-points): 10 s on 16 vCPUs (AMD EPYC).", "r²SCAN+rVV10 relaxation (16 atoms, 24 k-points, 5 steps): 9 s on 16 vCPUs (AMD EPYC).", "r²SCAN+rVV10 single point with band energies (16 atoms, 24 k-points, bands at 60 k-points): 15 s on 16 vCPUs (AMD EPYC).", "r²SCAN+rVV10 single point with band energies (16 atoms, 24 k-points, bands at 10 k-points): 21 s on 4 vCPUs (AMD EPYC).", "Together these used 14 vCPU-minutes."]}}